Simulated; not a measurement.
{"formula": "TaCoGa2", "space_group": "P4/mmm", "property": "magnetic ground state among collinear orders", "method": {"name": "r²SCAN", "program": "dft", "known_error": "On metals of V to Ni other than oxides and halides in our tests, it told rightly whether a magnet has a net moment or is an antiferromagnet in 82 of 96, made strong magnets' net moments 14% too large on average, and gave moments to 13 of 22 that have no magnetic order. Its competing phases and elements may have used any of our builds. Put on one zero, their energies agreed within 0.13 meV per atom in nine of ten, but about one magnetic run in fifty ended in another state."}, "notes": ["The moments are spins alone, and a site's is that within a sphere whose radius is about 0.4 of its atom's shortest bond.", "The values with spin–orbit coupling rest on a further run, with no atom moved and the spins started along c. All the others leave it out.", "r²SCAN puts the magnetic metals Cr, Fe and Co too low in energy beside many of their compounds, so one that has been made can seem unstable, most of all where that element is among its competing phases.", "Plain r²SCAN's moments in the antiferromagnetic metals that we tested were about right where the measured ones are large, but 1 to 2 μB too high where those are about 2 μB or less. Plain r²SCAN also gives moments, small or large, to many metals that have no magnetic order."], "caution": "Some of these results are doubtful; see the notes after them.", "values": {"magnetic_order": "antiferromagnetic", "kind_of_order_is_decided_in_this_method": true, "net_moment_μB_per_formula_unit": 0.0, "site_moments_μB": {"Co": [0.9, -0.9]}, "with_spin_orbit": {"sizes_of_spin_moments_μB": {"Co": 0.88}}, "without_it_on_the_same_k_points": {"sizes_of_spin_moments_μB": {"Co": 0.88}}, "list_of_orders": [{"order": "the ground state's order (spins opposed in none of the Co–Co pairs at 2.88 Å, none at 4.08 Å and all at 6.70 Å)", "energy_meV_per_magnetic_atom": -14.2}, {"order": "parallel spins", "energy_meV_per_magnetic_atom": 0}, {"order": "spins opposed in half of the Co–Co pairs at 2.88 Å, all at 4.08 Å and all at 6.70 Å", "energy_meV_per_magnetic_atom": 14.3}, {"order": "spins opposed in half of the Co–Co pairs at 2.88 Å, all at 4.08 Å and none at 6.70 Å", "energy_meV_per_magnetic_atom": 19.8}, {"order": "spins opposed in all of the Co–Co pairs at 2.88 Å, none at 4.08 Å and all at 6.70 Å (0.2 μB on Co)", "energy_meV_per_magnetic_atom": 82}]}, "structure": {"cell": {"a": 2.882, "c": 6.699}, "sites": [["Ta", "1a", 0, 0, 0], ["Co", "1b", 0, 0, 0.5], ["Ga", "2h", 0.5, 0.5, 0.2927]], "relaxed_in": "r²SCAN", "starting_structure": "a calculated one from the Alexandria database"}, "ground_state": {"method": "r²SCAN", "program": "dft", "energy_above_hull_meV_per_atom": 109}, "notes_on_the_results": {"notes": ["By their coarse meshes of k-points, the list's energies can be several meV off.", "Spins are parallel out to 6.44 Å, and opposed in all of the Co–Co pairs at 6.70 Å and in all at 7.29 Å. The spins form alternating (001) layers, 6.7 Å apart.", "This is the lowest state found from eight collinear starts. The list's distances and energies, per Co, are from rougher runs with fewer k-points, on the structure relaxed from parallel spins. With the full k-points, and relaxed only where that promised a gain, this state lies 19.0 meV per Co below parallel spins. Relaxing this order promised next to no gain, so its structure is the one to which the parallel start relaxed. The list leaves out further states, from +51 up."]}}